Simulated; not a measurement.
{"formula": "Ba2InSbO6", "space_group": "Fm-3m", "property": "refractive index and optical absorption", "method": {"name": "r²SCAN by independent particles, moved to HSE06's gap, without excitons, local fields, phonons or spin–orbit coupling", "program": "dft", "known_error": "In our tests on 54 crystals with direct gaps over 1.2 eV, it missed the refractive index measured below the gap by 3% on average, while Abbe numbers were about a quarter too high, and absorption near the edge was often only half the measured."}, "notes": ["If p, d or f levels of Sb form a band edge, spin–orbit coupling mixes them, which can brighten a weak or forbidden transition, though not one that parity forbids.", "The onsets share the error of HSE06's gap. In our tests on 31 oxides and halides of Zn, Cd, Ga, In, Ge, Sn or Sb, HSE06's gap was nearly always narrower than the measured one, by 0.55 eV on average.", "The remaining notes are on the crystal's structure and ground state.", "The gap of an oxide of Zn, Cd, In or tetravalent Sn in r²SCAN is often half the real one."], "caution": "Some of these results are doubtful; see the notes after them.", "values": {"refractive_index_at_long_wavelengths": 1.99, "electronic_permittivity": 3.95, "refractive_index_at_589_nm": 2.04, "abbe_number": null, "onset_of_direct_absorption_at_1_per_μm_eV": 3.17, "onset_above_band_gap_eV": 0.55, "onset_of_direct_absorption_at_10_per_μm_eV": 5.47, "direct_absorption_at_589_nm_per_μm": 0, "efficiency_of_an_ideal_solar_cell_0.5_μm_thick_by_direct_absorption_percent": 2.5}, "structure": {"cell": {"a": 8.291}, "sites": [["Ba", "8c", 0.25, 0.25, 0.25], ["In", "4a", 0, 0, 0], ["Sb", "4b", 0.5, 0.5, 0.5], ["O", "24e", 0.26, 0, 0]], "relaxed_in": "r²SCAN", "starting_structure": "a calculated one from the Materials Cloud three-dimensional crystals database, as copied in the data set Massive Atomic Diversity"}, "ground_state": {"method": "r²SCAN", "program": "dft", "energy_above_hull_meV_per_atom": 0, "magnetic_order": "none"}, "notes_on_the_results": {"notes": ["Every transition is moved up by 0.96 eV, which makes the least direct gap 2.62 eV, as in HSE06. That is also its band gap.", "The transition across r²SCAN's least direct gap, at Γ, is forbidden or nearly so: its Kane energy 2|p|²/m is under 0.01 eV. The first transition at that point whose mean Kane energy is 1 eV or more lies 0.54 eV higher.", "Direct absorption that is under 1 per μm, but can still matter in a thick piece, begins at the least direct gap of 2.62 eV.", "Up to 10 eV, the mean ε₂, smoothed, has a peak of 5.5 at 8.9 eV.", "The index rises by 0.0427 from 656 to 486 nm, for an Abbe number of 24.3, which doesn't count, since the crystal absorbs at or near those wavelengths.", "Sunlight (AM1.5G) offers 4.8 mA/cm² above the band gap of 2.62 eV, of which a film 500 nm thick on a mirror, with no reflection at its front, absorbs 1.2. With only the radiative loss of a perfect absorber with that gap, a film's efficiency would be 2.5%."]}, "run_times": {"this_property": ["HSE06 single point (10 atoms, 4×4×4 k-mesh): 10 s on 16 vCPUs (AMD EPYC).", "r²SCAN single point with independent-particle optics, 2 runs (10 atoms, 5×5×5 k-mesh): 4 s (1 k-point for the optics, 25 empty bands) and 88 s (41 empty bands) on 4 vCPUs (AMD EPYC).", "Together these used 8.8 vCPU-minutes."]}}